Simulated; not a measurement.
{"formula": "Hf10NiSnSb4", "space_group": "I422", "property": "plasma frequency and Fermi velocity", "method": {"name": "r²SCAN", "program": "The DFT code and BoltzTraP2 26.3.1", "known_error": "In our tests on 28 metals, its plasma frequencies missed the measured ones by 13% in the median and were mostly too high, most of all in the magnets Fe and FeSn, at 1.7 and 2.6 times the measured."}, "notes": ["BoltzTraP2 interpolated the bands from 210 irreducible k-points. The sums over the Fermi surface are at 300 K, without spin–orbit coupling. The plasma frequency is Drude's, unscreened. All electrons are taken to have one mean free path λ, which isn't calculated. Correlations that make electrons heavier are left out."], "structure": {"cell": {"a": 10.959, "c": 5.539}, "sites": [["Hf", "4c", 0, 0.5, 0], ["Hf", "16k", 0.0757, 0.2168, 0.2413], ["Ni", "2a", 0, 0, 0], ["Sn", "2b", 0, 0, 0.5], ["Sb", "8j", 0.1642, 0.6642, 0.25]], "relaxed_in": "r²SCAN", "starting_structure": "a calculated one, made by putting other elements into a structure from the Materials Project or the Crystallography Open Database and relaxing it with the learned potential PET-OMat"}, "values": {"plasma_frequency_eV": 2.2, "rms_fermi_velocity_1e5_m_per_s": 2.43, "resistivity_times_mean_free_path_1e-16_ohm_m2": 27.9, "lowest_plasma_frequency_eV": 1.7, "highest_plasma_frequency_eV": 2.96, "resistivity_times_mean_free_path_along_best_axis_1e-16_ohm_m2": 17.5, "resistivity_times_mean_free_path_along_worst_axis_1e-16_ohm_m2": 39.7}, "ground_state": {"method": "r²SCAN", "program": "dft", "energy_above_hull_meV_per_atom": 24, "magnetic_order": "none"}, "notes_on_the_results": {"notes": ["The plasma frequency is 1.70 eV in the ab plane and 2.96 along c, with a root mean square of 2.20. On their own k-mesh, these sums have 0.65 states per eV and atom at the Fermi level.", "The resistivity times λ is 39.7 × 10⁻¹⁶ Ω m² in the ab plane and 17.5 along c, with a harmonic mean of 27.9."]}, "run_times": {"this_property": ["r²SCAN single point with band energies, 5 runs (16 atoms, 160 k-points): from 28 s (bands at 42 k-points) to 2.8 min (bands at 320 k-points) on 16 vCPUs (Intel Xeon), summing to 7.3 min.", "BoltzTraP2, band interpolation and Boltzmann transport, 3 runs (16 atoms): from 4 s (8 bands, 42 irreducible k-points) to 5 s (9 bands, 210 irreducible k-points) on 4 vCPUs (Intel Xeon), summing to 13 s.", "Together these used 2.0 vCPU-hours."]}}